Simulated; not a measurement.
{"material": "amorphous Hf₈₂Nb₁₈ oxide", "family": "amorphous high-κ oxides", "design": {"base": "Hf", "second": "Nb", "second_percent": 18, "third": null, "third_percent": 0, "fourth": null, "fourth_percent": 0, "nitrogen": 0}, "nominal_atomic_percent": {"Hf": 26.54, "Nb": 5.83, "O": 67.64}, "method": "One cell of this glass, which learned potentials quenched from the melt and DFT then relaxed. One cell's values scatter about the glass's. Springs kept the hot anions from pairing. So fast a quench leaves more disorder than a real glass has, and the composition may really crystallise or unmix. VASP then calculated the cells in r²SCAN+rVV10 at one k-point, without spin. A cell counts as relaxed if no force is over 0.15 eV/Å. A learned potential proposes how the ions follow a strain or a field, and directions in which it slides are pinned. That can leave one cell's modulus a fifth too high. The moduli are Voigt's averages, an upper bound. Neighbours are counted within 1.32 times the cation's usual distance to its three nearest anions, and their means are over the cations. The mean bond length averages each kind of bond's median. The formation energy is from the elements' crystals and molecules, whose runs had their own cutoff and k-meshes, with no correction. The electrons' responses are plain r²SCAN's. The spectrum is of independent electrons on a finer mesh, with the empty bands raised by HSE06's shift. Tauc's line is fitted where α is 30,000 to 200,000 per cm, and no gap is given where it ends well below the cells' lowest transitions. The index is at 633 nm, from ε∞ in a finite field, with that spectrum's dispersion.", "check_against_measurements": {"summary": "Against measurements on dense films and bulk glasses of oxides and oxynitrides, this method's mean error, and its root-mean-square error in a change, were: density 1% low and 5% (45 cases); Young's modulus 18% low and 21% (29 cases); index 1% high and 3% (34 cases); dielectric constant κ 3% low and 37% (76 cases); Tauc gap 13% low and 23% (31 cases, and 1 with no value). Over amorphous materials of all sorts, they were 1% high and 2% for 50 bond lengths, and 1% high and 13% for 53 coordination numbers. No formation energy or thermal conductivity was compared.", "properties": {"density": {"bar": "met", "least_change_taken_as_resolved": "12%"}, "Young's modulus": {"bar": "missed, with an error in a change of 21% (23% among films), against a bar of 11% and 64% for predicting no change", "least_change_taken_as_resolved": "26%"}, "refractive index": {"bar": "missed, with an error in a change of 4.1% among films, against a bar of 3.5% and 19% for predicting no change", "least_change_taken_as_resolved": "7%"}, "dielectric constant κ": {"bar": "missed, with an error in a change of 37% (45% among films), against a bar of 15% and 90% for predicting no change", "least_change_taken_as_resolved": "57%"}, "Tauc gap": {"bar": "missed, with an error in a change of 23%, against a bar of 9% and 39% for predicting no change", "least_change_taken_as_resolved": "26%"}, "mean bond length": {"bar": "missed, with an error in a change of 2.7% among films, against a bar of 2% and 22% for predicting no change", "least_change_taken_as_resolved": "4%"}, "mean coordination number": {"bar": "missed, with an error in a change of 13% (15% among films), against a bar of 10% and 69% for predicting no change", "least_change_taken_as_resolved": "17%"}}}, "atoms_in_the_cell": {"Hf": 27, "Nb": 6, "O": 69}, "density_g_per_cm3": 8.771, "youngs_modulus_gpa": 165.43, "mean_coordination": 6.576, "mean_bond_length_angstrom": 2.093, "formation_energy_ev_per_atom": -3.583, "bulk_modulus_gpa": 145.61, "shear_modulus_gpa": 63.11, "failures": [], "structure_from_the_learned_potential": {"cubic_cell_side_angstrom": 10.735, "positions_angstrom": {"Hf": [[8.328, 5.243, 10.188], [4.695, 6.896, 10.705], [5.772, 1.69, 6.507], [7.948, 2.377, 8.973], [2.634, 1.602, 3.6], [10.564, 0.067, 10.043], [6.114, 7.331, 7.775], [10.083, 3.368, 1.731], [7.835, 10.726, 1.31], [2.737, 9.068, 9.513], [8.804, 10.624, 6.401], [9.138, 5.696, 6.808], [5.05, 3.743, 8.826], [10.175, 8.27, 1.251], [3.972, 5.004, 2.514], [3.677, 6.895, 5.115], [0.179, 3.323, 9.281], [1.324, 6.072, 10.706], [9.1, 8.217, 8.918], [6.622, 4.594, 5.293], [10.514, 3.291, 5.13], [4.633, 10.083, 1.545], [6.617, 2.727, 2.708], [1.514, 6.551, 7.443], [0.503, 6.41, 3.868], [5.924, 10.423, 9.175], [10.367, 0.153, 3.534]], "Nb": [[1.576, 9.442, 5.785], [8.466, 8.176, 4.091], [5.13, 9.873, 5.162], [2.174, 2.174, 6.975], [7.058, 6.059, 2.203], [2.727, 1.533, 10.558]], "O": [[0.372, 5.211, 5.973], [7.646, 0.786, 10.176], [7.146, 6.177, 6.371], [1.994, 0.376, 6.733], [6.039, 0.934, 1.949], [8.654, 5.003, 1.436], [10.464, 8.468, 3.293], [9.208, 3.265, 10.56], [6.919, 7.159, 3.841], [5.063, 10.576, 7.241], [6.708, 0.139, 5.317], [10.148, 10.554, 1.452], [7.93, 6.583, 8.571], [2.001, 8.685, 7.564], [7.219, 9.02, 8.344], [0.403, 2.89, 7.108], [8.453, 1.993, 2.148], [9.417, 6.689, 4.816], [9.633, 1.328, 5.094], [3.037, 0.734, 1.669], [8.417, 7.547, 2.009], [6.805, 3.888, 9.791], [5.849, 1.75, 8.72], [10.592, 4.503, 3.407], [3.263, 8.978, 4.989], [2.554, 6.026, 3.615], [10.476, 9.744, 5.456], [3.586, 8.534, 0.676], [6.273, 3.675, 7.115], [8.382, 10.034, 3.259], [9.159, 4.299, 8.391], [9.785, 9.956, 8.12], [8.709, 4.033, 5.68], [6.263, 9.583, 0.481], [3.985, 2.754, 7.164], [4.125, 0.832, 4.884], [1.577, 10.592, 4.026], [8.08, 8.837, 5.795], [9.882, 6.777, 10.363], [0.717, 4.251, 0.483], [5.118, 5.816, 8.888], [6.766, 6.393, 0.207], [7.477, 4.577, 3.47], [5.785, 4.259, 1.756], [5.204, 9.416, 3.337], [0.979, 5.173, 8.83], [4.094, 0.06, 10.166], [4.917, 5.384, 4.439], [10.281, 7.238, 7.569], [9.893, 1.577, 8.891], [7.761, 1.4, 7.2], [2.084, 2.601, 8.899], [8.932, 9.321, 10.619], [2.563, 7.029, 9.371], [0.441, 2.038, 3.061], [6.136, 2.665, 4.647], [1.447, 7.456, 5.43], [0.788, 1.786, 0.236], [1.916, 2.76, 5.141], [5.163, 6.715, 2.001], [3.253, 5.58, 0.655], [1.771, 0.138, 9.412], [5.274, 8.048, 6.039], [3.546, 3.126, 2.796], [4.821, 8.444, 9.098], [0.82, 8.821, 10.451], [3.293, 5.977, 6.739], [0.714, 6.739, 1.789], [3.994, 2.873, 10.417]]}}, "structure_relaxed_by_dft": {"cubic_cell_side_angstrom": 10.705, "positions_angstrom": {"Hf": [[8.283, 5.235, 10.157], [4.657, 6.87, 10.684], [5.742, 1.665, 6.496], [7.904, 2.394, 8.922], [2.721, 1.6, 3.622], [10.512, 0.082, 10.002], [6.101, 7.303, 7.771], [9.958, 3.371, 1.734], [7.785, 0.039, 1.315], [2.725, 9.05, 9.465], [8.8, 10.586, 6.399], [9.123, 5.697, 6.777], [5.021, 3.729, 8.819], [10.152, 8.273, 1.255], [3.985, 4.965, 2.506], [3.67, 6.839, 5.08], [0.173, 3.316, 9.253], [1.305, 6.041, 10.681], [9.09, 8.192, 8.912], [6.633, 4.544, 5.302], [10.492, 3.281, 5.089], [4.594, 10.046, 1.538], [6.397, 2.729, 2.693], [1.523, 6.525, 7.42], [0.504, 6.395, 3.842], [5.929, 10.39, 9.167], [10.362, 0.173, 3.515]], "Nb": [[1.6, 9.415, 5.752], [8.435, 8.163, 4.069], [5.145, 9.805, 5.169], [2.182, 2.191, 6.933], [7.02, 6.046, 2.203], [2.705, 1.514, 10.524]], "O": [[0.381, 5.2, 5.955], [7.633, 0.786, 10.139], [7.122, 6.154, 6.354], [1.996, 0.386, 6.694], [5.956, 0.923, 1.905], [8.624, 5.013, 1.431], [10.451, 8.469, 3.292], [9.155, 3.252, 10.519], [6.877, 7.148, 3.833], [5.048, 10.521, 7.226], [6.703, 0.108, 5.289], [10.117, 10.564, 1.449], [7.92, 6.562, 8.543], [2.033, 8.659, 7.524], [7.209, 8.993, 8.324], [0.416, 2.888, 7.065], [8.307, 2.028, 2.124], [9.395, 6.679, 4.799], [9.616, 1.329, 5.094], [3.009, 0.764, 1.678], [8.414, 7.51, 2.017], [6.771, 3.888, 9.778], [5.8, 1.74, 8.729], [10.519, 4.514, 3.394], [3.272, 8.93, 4.94], [2.534, 5.918, 3.61], [10.473, 9.731, 5.436], [3.548, 8.506, 0.67], [6.32, 3.628, 7.148], [8.367, 10.016, 3.249], [9.135, 4.293, 8.367], [9.777, 9.922, 8.107], [8.693, 4.031, 5.65], [6.232, 9.555, 0.479], [3.99, 2.78, 7.133], [4.121, 0.829, 4.91], [1.614, 10.594, 4.008], [8.085, 8.796, 5.794], [9.859, 6.758, 10.341], [0.661, 4.236, 0.494], [5.098, 5.798, 8.877], [6.737, 6.427, 0.21], [7.4, 4.536, 3.437], [5.793, 4.336, 1.655], [5.196, 9.402, 3.326], [0.985, 5.149, 8.799], [4.07, 0.058, 10.13], [4.923, 5.347, 4.42], [10.276, 7.224, 7.553], [9.848, 1.586, 8.828], [7.699, 1.323, 7.209], [2.088, 2.592, 8.855], [8.894, 9.3, 10.608], [2.545, 7.008, 9.348], [0.407, 2.067, 3.058], [6.135, 2.63, 4.68], [1.462, 7.426, 5.403], [0.777, 1.782, 0.212], [1.945, 2.798, 5.082], [5.097, 6.701, 2.03], [3.222, 5.535, 0.668], [1.754, 0.144, 9.364], [5.259, 7.996, 6.029], [3.97, 2.999, 2.9], [4.811, 8.419, 9.079], [0.796, 8.814, 10.397], [3.304, 5.934, 6.718], [0.73, 6.747, 1.787], [3.955, 2.878, 10.423]]}}, "run_times": ["melt and quench on the learned potential PET-MAD-S 1.6 (with VASP's single points, to correct its pressure), 6 runs (102 atoms): 7,033 to 10,134 s each on 4 vCPUs (AMD EPYC).", "r²SCAN+rVV10 relaxation in VASP, 6 runs (102 atoms): 496 to 2,110 s each on 16 vCPUs (AMD EPYC).", "r²SCAN response to a field in VASP, 4 runs (102 atoms): 2,289 to 3,598 s each on 16 vCPUs (AMD EPYC, Intel Xeon).", "r²SCAN+rVV10 force constants in VASP, 4 runs (102 atoms): 687 to 1,152 s each on 16 vCPUs (AMD EPYC).", "r²SCAN+rVV10 elastic constants in VASP, 6 runs (102 atoms): 1,010 to 1,857 s each on 16 vCPUs (AMD EPYC, Intel Xeon).", "HSE06 levels in VASP, 4 runs (102 atoms): 216 to 441 s each on 16 vCPUs (AMD EPYC, Intel Xeon).", "r²SCAN optical spectrum in VASP, 4 runs (102 atoms): 672 to 1,173 s each on 16 vCPUs (AMD EPYC)."]}